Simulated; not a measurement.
{"formula": "Mg3MoO6", "space_group": "R3", "property": "band gap", "method": {"name": "HSE06, without phonons or spin–orbit coupling, but for the values that name the coupling", "program": "dft", "known_error": "In our tests on 25 oxides of early transition metals to which it gave 2 to 4 eV, HSE06 missed the measured gap, mostly an edge of absorption, by 0.4 eV on average, and was usually too wide."}, "notes": ["HSE06's band edges were sought on its k-mesh, at points where the ground state's bands lie at or near their edges, and where its own levels pointed to a narrower gap. So a place that symmetry doesn't fix is usually taken from those bands, and is only rough.", "Coordinates of k are in the reciprocal axes of the conventional cell."], "values": {"band_gap_eV": 3.85, "gap_type": "indirect", "valence_top_at": "near k = (0, 0, 0.75)", "conduction_bottom_at": "zone-boundary point k = (0.5, 0, 0.5)", "least_direct_gap_eV": 4.02, "least_direct_gap_at": "near k = (0, 0, 0.25)", "band_gap_with_spin_orbit_eV": 3.82}, "structure": {"cell": {"a": 5.125, "c": 13.8}, "sites": [["Mg", "3a", 0, 0, 0], ["Mg", "3a", 0, 0, 0.2163], ["Mg", "3a", 0, 0, 0.505], ["Mo", "3a", 0, 0, 0.7085], ["O", "9b", 0.034, 0.3337, 0.7737], ["O", "9b", 0.0453, 0.6736, 0.2799]], "relaxed_in": "r²SCAN", "starting_structure": "a calculated one from the Alexandria database"}, "ground_state": {"method": "r²SCAN", "program": "dft", "energy_above_hull_meV_per_atom": 44, "band_gap_eV": 2.82, "magnetic_order": "none"}, "notes_on_the_results": {"notes": ["The gap with spin–orbit coupling is HSE06's, less the 0.03 eV that the coupling takes from the gap in r²SCAN on this structure."]}, "run_times": {"this_property": ["HSE06 single point with band energies (10 atoms, 98 k-points, bands at 5 k-points): 13 s on 16 vCPUs (AMD EPYC).", "r²SCAN+SOC single point with band energies (10 atoms, 98 k-points, with a search for the band edges over many further k-points): 8 s on 16 vCPUs (AMD EPYC).", "Together these used 5.6 vCPU-minutes.", "Of these, the runs added for a study of the band edges with spin–orbit coupling (methods run: r²SCAN+SOC) used 2.1 vCPU-minutes.", "A calculation may also rest on runs that weren't added for it."]}}